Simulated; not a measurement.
{"formula": "Pd6CuAl5", "space_group": "Immm", "property": "orbital make-up of the electronic states", "method": {"name": "r²SCAN, with Löwdin's projections of the states", "program": "our DFT code", "known_error": "In our tests on 61 crystals, our DFT code and VASP agreed within 0.05 eV on a centre and 1 point on a share nine times in ten, but another choice of orbitals often changes a share by 10 to 60% of itself, and typically moves a centre by 0.1 eV, or by 0.3 for an early metal's d and 0.7 for a metal's p."}, "notes": ["Our DFT code projects the states on free atoms' orbitals, made orthogonal by Löwdin's method, and our own script averages over energy, so counts and shares are approximate.", "A shell's centre is the mean energy of the middle 80% of its filled states, over all its element's atoms, and its marks are the means around their 10% and 90% points. Its count includes its share of the bonds, so a formally empty shell has one too.", "Energies are from the Fermi level, and states are counted down to −12 eV, or −17 for Al 3p. A shell may have gaps between its marks, so its centre is a mean and needn't be a level. Weight in a distant band can pull a mark far out, and the centre too.", "Densities of states are of both spins, and are converged to about 5%, except beside narrow peaks and in dips. Those at the Fermi level are averaged over about 0.1 eV, so beside a steep edge they take in its tail.", "The rest of the states lies in shells that aren't named, such as most elements' outer s, or in no orbital, as between the atoms. Most metals' empty p shells aren't projected on, so their neighbours' counts and shares take in part of that weight."], "structure": {"cell": {"a": 4.283, "b": 6.102, "c": 12.865}, "sites": [["Pd", "4g", 0, 0.257, 0], ["Pd", "8l", 0, 0.2468, 0.3304], ["Cu", "2b", 0, 0.5, 0.5], ["Al", "2c", 0.5, 0.5, 0], ["Al", "4i", 0, 0, 0.1618], ["Al", "4j", 0.5, 0, 0.3331]], "relaxed_in": "r²SCAN", "starting_structure": "a calculated one from the Alexandria database"}, "values": {"filled_shells": {"Pd 4d": {"electrons_per_atom": 9.4, "centre_eV": -3.97, "lower_mark_eV": -5.9, "upper_mark_eV": -2.1}, "Cu 3d": {"electrons_per_atom": 9.8, "centre_eV": -2.52, "lower_mark_eV": -4.3, "upper_mark_eV": -1.7}, "Al 3p": {"electrons_per_atom": 2.2, "centre_eV": -4.24, "lower_mark_eV": -7.8, "upper_mark_eV": -0.6}}, "states_at_the_fermi_level_per_eV_per_atom": 0.34, "mean_states_per_eV_per_atom_in_ranges_from_the_fermi_level": {"−1.5 to 0 eV": 0.36, "−0.3 to 0 eV": 0.36, "0 to 0.3 eV": 0.32, "0 to 1.5 eV": 0.26}, "shares_at_the_fermi_level_percent": {"Al 3p": 42, "Pd 4d": 34, "Cu 3d": 3, "the rest": 21}, "states_at_the_fermi_level_per_eV_per_atom_of_its_element": {"Pd 4d": 0.23, "Cu 3d": 0.12, "Al 3p": 0.35}}, "ground_state": {"method": "r²SCAN", "program": "our DFT code", "energy_above_hull_meV_per_atom": 23, "magnetic_order": "none"}, "notes_on_the_results": {"notes": ["Within 1.5 eV of the Fermi level the density of states, per eV and atom and averaged over about 0.1 eV, is highest (0.55) at −0.75 eV. It stays above half of that from −1.03 to +0.47 eV. Within 1.5 eV of the Fermi level it is lowest (0.21) at the upper end of that range."]}, "run_times": {"this_property": ["Our DFT code, r²SCAN single point with density of states (12 atoms, 9×9×9 k-mesh, 16×16×16 k-mesh for the density of states): 39 s on 16 vCPUs (AMD EPYC)."]}}